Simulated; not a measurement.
{"formula": "Zr5Ru4Pd", "space_group": "P4/mmm", "property": "electric field gradients and quadrupole couplings", "method": {"name": "r²SCAN", "program": "our DFT code", "known_error": "In our tests on 74 crystals, 83 quadrupole couplings of various elements lay typically 10% from the measured ones, and within 25% four times in five, though small ones can be far off."}, "notes": ["The gradients are for atoms at rest. Vzz is the tensor's principal value of largest size. A coupling is the size of eQVzz/h, for the isotope's tabulated quadrupole moment Q (Stone, IAEA, INDC(NDS)-0833, 2021). A site's number counts its element's sites in the structure's order.", "The gradient at Pd is what is left of large parts that cancel. In our repeats of gradients over 0.3 × 10²¹ V/m² that passed our other checks, our DFT code's and VASP's sizes differed by over a quarter at 3 of 36 sites of Pd and 12 of 55 of Pt."], "structure": {"cell": {"a": 3.233, "c": 16.84}, "sites": [["Zr", "1a", 0, 0, 0], ["Zr", "2g", 0, 0, 0.1955], ["Zr", "2g", 0, 0, 0.392], ["Ru", "2h", 0.5, 0.5, 0.0976], ["Ru", "2h", 0.5, 0.5, 0.2937], ["Pd", "1d", 0.5, 0.5, 0.5]], "relaxed_in": "r²SCAN", "starting_structure": "a calculated one from the Alexandria database"}, "values": {"sites": {"Zr1": {"Vzz_1e21_V_per_m2": -0.87, "asymmetry": 0.0, "isotope": "91Zr", "quadrupole_coupling_size_MHz": 3.7, "highest_NQR_line_MHz": 1.11}, "Zr2": {"Vzz_1e21_V_per_m2": -0.73, "asymmetry": 0.0, "isotope": "91Zr", "quadrupole_coupling_size_MHz": 3.12, "highest_NQR_line_MHz": 0.936}, "Zr3": {"Vzz_1e21_V_per_m2": -1.19, "asymmetry": 0.0, "isotope": "91Zr", "quadrupole_coupling_size_MHz": 5.08, "highest_NQR_line_MHz": 1.52}, "Ru1": {"Vzz_1e21_V_per_m2": 1.3, "asymmetry": 0.0, "isotope": "101Ru", "quadrupole_coupling_size_MHz": 14.4, "highest_NQR_line_MHz": 4.33}, "Ru2": {"Vzz_1e21_V_per_m2": 0.41, "asymmetry": 0.0, "isotope": "101Ru", "quadrupole_coupling_size_MHz": 4.51, "highest_NQR_line_MHz": 1.35}, "Pd": {"Vzz_1e21_V_per_m2": -2.56, "asymmetry": 0.0, "Vzz_axis": "along c", "isotope": "105Pd", "quadrupole_coupling_size_MHz": 40.9, "highest_NQR_line_MHz": 12.3}}}, "ground_state": {"method": "r²SCAN", "program": "our DFT code", "energy_above_hull_meV_per_atom": 30, "magnetic_order": "none"}, "notes_on_the_results": {"notes": ["By Löwdin's projections, Pd's d orbitals hold 9.27 electrons, and dxy + dx²−y² − (dxz + dyz)/2 − dz² is −0.05, with z along the axis of Vzz. These counts move charge from anions to cations, so they compare only between sites with like neighbours, and to about 0.03 electron. A positive imbalance makes Vzz more positive, but uneven p orbitals, which aren't counted, often outweigh it.", "At Zr1, Zr2, Zr3, Ru1 and Ru2, a coarser mesh of k-points may change the gradient by up to a quarter, or by 0.04 × 10²¹ V/m² where it is small."]}, "run_times": {"this_property": ["Our DFT code, r²SCAN single point with electric field gradients, 2 runs (10 atoms): 11 s (1,176 k-points) and 22 s (2,352 k-points) on 16 vCPUs (AMD EPYC).", "Our DFT code, r²SCAN single point (10 atoms, 484 k-points): 29 s on 4 vCPUs (Intel Xeon).", "Together these used 11 vCPU-minutes."]}}